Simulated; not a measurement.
{"formula": "Rb2U3WO12", "space_group": "C2/m", "property": "effective masses", "method": {"name": "r²SCAN+U without spin–orbit coupling or phonons, as the bare bands' conductivity masses, averaged over each edge's carriers at 300 K", "program": "The DFT code and BoltzTraP2 26.3.1"}, "notes": ["A carrier's mass is the harmonic mean over directions.", "The distance to the next band is the least at one k-point, among the states within 0.1 eV of the edge.", "The moments are held in their order, which a real crystal may have lost at 300 K. Another order, even of nearly the same energy, can halve or double a heavy mass.", "Values are capped at 50 mₑ. A heavier mass is only rough, and the interpolation's noise can make it far too light.", "These masses can depend strongly on the U, and with the same U two codes differed by a quarter in one of our tests. Real carriers in such a crystal may hop as small polarons, which are left out.", "In reality an actinide's 5f bands are much changed by spin–orbit coupling and by correlation, which are left out, so the figures for any edge that is made of them are only a rough guide.", "The remaining notes are on the crystal's structure and ground state.", "The ground state's moments on uranium are the spins alone, without the orbital moments that spin–orbit coupling brings. The real moments on uranium, and their order, may be quite different, or they may vanish.", "In our tests on UO₂, CeO₂ and CeF₃, the gap in r²SCAN+U was about 1 to 3 eV too narrow (against the measured gaps in Chen and Kaltsoyannis, J. Phys. Chem. C 126, 11426, 2022; Lukens et al., Chemical Science, 2023; and Itoh et al., Journal of Luminescence, 2009).", "With spin–orbit coupling a gap in r²SCAN+U is usually too narrow, so it needn't be nearer the real one than the gap without.", "r²SCAN+U can choose the wrong magnetic order, or give one to a crystal that really has none.", "With a U, an order of the d orbitals can distort a crystal far more than it really does."], "caution": "Some of these results are doubtful; see the notes after them.", "values": {"electron_mass_mₑ": "over 50", "electron_masses_by_direction_mₑ": {"at 16° from the normal to the ab plane": "over 50", "along b": "over 50", "at 16° from a": "over 50"}, "electron_density_of_states_mass_mₑ": 36, "effective_density_of_conduction_states_at_300_K_per_cm3": 5.4e+21, "distance_to_the_next_conduction_band_of_its_spin_eV": 0.0, "hole_mass_mₑ": "over 50", "hole_masses_by_direction_mₑ": {"at 20° from the normal to the ab plane": "over 50", "along b": "over 50", "at 20° from a": "over 50"}, "hole_density_of_states_mass_mₑ": 35, "effective_density_of_valence_states_at_300_K_per_cm3": 5.2e+21, "distance_to_the_next_valence_band_of_its_spin_eV": 0.0}, "structure": {"cell": {"a": 13.2, "b": 7.8, "c": 7.732, "beta": 123.62}, "sites": [["Rb", "4i", 0.3862, 0, 0.1597], ["U", "2a", 0, 0, 0], ["U", "4f", 0.25, 0.25, 0.5], ["W", "2c", 0, 0, 0.5], ["O", "4i", 0.0543, 0, 0.7859], ["O", "4i", 0.3249, 0, 0.5638], ["O", "8j", 0.1165, 0.1757, 0.5608], ["O", "8j", 0.1256, 0.1869, 0.1711]], "relaxed_in": "r²SCAN+U (U = 1 eV on uranium and 3 eV on W)", "starting_structure": "a calculated one from the Alexandria database"}, "ground_state": {"method": "r²SCAN+U", "program": "dft", "energy_above_hull_meV_per_atom": 47, "magnetic_order": "antiferromagnetic"}, "notes_on_the_results": {"notes": ["Electrons: 2800 mₑ at 16° from the normal to the ab plane, 8200 along b and 22000 at 16° from a, with a harmonic mean of 5700. Their density-of-states mass, with all bands and valleys, is 35.7 mₑ. At the edge's own wavevector, the next band of its spin lies 0.01 eV higher. Among the states within 0.1 eV of the edge, that vertical distance falls to zero.", "Holes: 2000 mₑ at 20° from the normal to the ab plane, 2700 along b and 32000 at 20° from a, with a harmonic mean of 3300. Their density-of-states mass, with all bands and valleys, is 35.2 mₑ. Two bands of one spin meet at the edge, to within 5 meV.", "The gap of these bands, 1.53 eV, is well under HSE06's, 2.91, so their edges may be other states than the real ones, or have other shapes.", "The magnetic cell is twice as large as the crystal's primitive cell. That folds the bands, so the next band can be the same one, brought from another wavevector.", "The interpolation failed our checks on a uniform k-mesh of 98 points, so these masses are from one of 240, with any finer points near the band edges.", "The remaining notes are on the crystal's structure and ground state.", "The crystal's relaxation began in space group R-3m with 18 atoms in the primitive cell, and didn't keep that symmetry.", "The ground state's band edges weren't searched for again with spin–orbit coupling, so its gap with that may be too wide."], "on_the_method": {"known_error": "We have no test on magnets or on bands as narrow as its electrons' and holes', whose masses depend strongly on the functional and the U, and whose real carriers often hop as small polarons."}}, "run_times": {"this_property": ["r²SCAN+U single point with band energies, 11 runs (36 atoms, 64 k-points, spin-polarised): from 2.0 min (bands at 32 k-points) to 17 min (bands at 320 k-points) on 16 vCPUs, summing to 77 min.", "BoltzTraP2, band interpolation and Boltzmann transport, 2 runs (36 atoms, 16 bands): 6 s (138 irreducible k-points) and 9 s (759 irreducible k-points) on 4 vCPUs (AMD EPYC).", "Together these used 20 vCPU-hours."]}}